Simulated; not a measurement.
{"formula": "MnAu3Zn4", "space_group": "I4/mmm", "property": "plasma frequency and Fermi velocity", "method": {"name": "r²SCAN", "program": "The DFT code and BoltzTraP2 26.3.1", "known_error": "In our tests on 28 metals, its plasma frequencies missed the measured ones by 13% in the median and were mostly too high, most of all in the magnets Fe and FeSn, at 1.7 and 2.6 times the measured."}, "notes": ["BoltzTraP2 interpolated the bands from 387 irreducible k-points. The sums over the Fermi surface are at 300 K, without spin–orbit coupling. The plasma frequency is Drude's, unscreened. All electrons are taken to have one mean free path λ, which isn't calculated. Correlations that make electrons heavier are left out.", "These are the figures of the magnetic order that is given, and can change much with that order.", "The remaining notes are on the crystal's structure and ground state.", "r²SCAN can give a metal moments that are too large, or that the real one lacks, and can choose the wrong order."], "values": {"plasma_frequency_eV": 7.18, "rms_fermi_velocity_1e5_m_per_s": 11.8, "resistivity_times_mean_free_path_1e-16_ohm_m2": 11.8, "lowest_plasma_frequency_eV": 6.44, "highest_plasma_frequency_eV": 7.52, "resistivity_times_mean_free_path_along_best_axis_1e-16_ohm_m2": 10.6, "resistivity_times_mean_free_path_along_worst_axis_1e-16_ohm_m2": 15.2, "spin_polarisation_of_current_percent": 54}, "structure": {"cell": {"a": 4.568, "c": 11.8}, "sites": [["Mn", "2a", 0, 0, 0], ["Au", "2b", 0, 0, 0.5], ["Au", "4e", 0, 0, 0.2374], ["Zn", "8g", 0, 0.5, 0.1241]], "relaxed_in": "r²SCAN", "starting_structure": "a calculated one from the Alexandria database"}, "ground_state": {"method": "r²SCAN", "program": "dft", "energy_above_hull_meV_per_atom": 28, "magnetic_order": "ferromagnetic"}, "notes_on_the_results": {"notes": ["The plasma frequency is 7.52 eV in the ab plane and 6.44 along c, with a root mean square of 7.18.", "The resistivity times λ is 10.6 × 10⁻¹⁶ Ω m² in the ab plane and 15.2 along c, with a harmonic mean of 11.8.", "The mean plasma frequency is 6.30 eV for the majority spin and 3.44 eV for the minority spin, which add in squares. In these sums the two spins have 0.12 and 0.10 states per eV and atom, with root-mean-square velocities of 14.1 and 8.34 × 10⁵ m/s. With one relaxation time, the current's spin polarisation is 54%, in favour of the majority spin."]}, "run_times": {"this_property": ["r²SCAN single point with band energies, 5 runs (8 atoms, 864 k-points, spin-polarised): from 14 s (bands at 153 k-points) to 32 s (bands at 320 k-points) on 16 vCPUs (AMD EPYC), summing to 1.9 min.", "BoltzTraP2, band interpolation and Boltzmann transport, 3 runs (8 atoms, 10 bands): from 21 s (65 irreducible k-points) to 24 s (387 irreducible k-points) on 4 vCPUs (AMD EPYC), summing to 67 s.", "Together these used 35 vCPU-minutes."]}}